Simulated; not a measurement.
{"formula": "Sc3Ru3GeSi2", "space_group": "P-62m", "property": "Bader charges", "method": {"name": "r²SCAN, with Bader's analysis of the density", "program": "our DFT code", "known_error": "In our tests on over 100 crystals, our DFT code's and VASP's mean charges of an element differed by 0.01 e in the median, and by about 0.3 e at most, in perchlorates, where our DFT code's match a calculation with all the electrons."}, "notes": ["A Bader charge is not an oxidation state: in a salt it's usually smaller, and in an alloy it also counts how the atoms share the space.", "Our own script averages the atoms' charges, and gives any maximum of the density on a bond between two like atoms of a non-metal or metalloid to those atoms.", "Electrons between the atoms, as in an electride, count as an atom's unless the density has a maximum there."], "values": {"mean_charges_e": {"Sc": 1.58, "Ru": -0.87, "Ge": -0.18, "Si": -0.98}, "mean_basin_volumes_Å3": {"Sc": 10.1, "Ru": 19.8, "Ge": 14.0, "Si": 19.0}}, "structure": {"cell": {"a": 6.888, "c": 3.443}, "sites": [["Sc", "3f", 0.404, 0, 0], ["Ru", "3g", 0.7425, 0, 0.5], ["Ge", "1a", 0, 0, 0], ["Si", "2d", "1/3", "2/3", 0.5]], "relaxed_in": "r²SCAN", "starting_structure": "a calculated one from the Open Quantum Materials Database"}, "ground_state": {"method": "r²SCAN", "program": "our DFT code", "energy_above_hull_meV_per_atom": 97, "magnetic_order": "none"}, "run_times": {"this_property": ["Our DFT code, r²SCAN single point with Bader charges (9 atoms, 686 k-points): 38 s on 4 vCPUs (Intel Xeon)."]}}